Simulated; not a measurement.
{"formula": "Ba2MnIr3O12", "space_group": "R-3m", "property": "plasma frequency and Fermi velocity", "method": {"name": "r²SCAN", "program": "The DFT code and BoltzTraP2 26.3.1", "known_error": "In our tests on 28 metals, its plasma frequencies missed the measured ones by 13% in the median and were mostly too high, most of all in the magnets Fe and FeSn, at 1.7 and 2.6 times the measured."}, "notes": ["BoltzTraP2 interpolated the bands from 4579 irreducible k-points. The sums over the Fermi surface are at 300 K, without spin–orbit coupling. The plasma frequency is Drude's, unscreened. All electrons are taken to have one mean free path λ, which isn't calculated. Correlations that make electrons heavier are left out.", "These are the figures of the magnetic order that is given, and can change much with that order.", "The remaining notes are on the crystal's structure and ground state.", "Without a U, r²SCAN can turn an insulating oxide or halide with moments into a metal.", "The magnetic orders were compared without spin–orbit coupling, which is strong on Ir, and can change which is lowest.", "r²SCAN can give a metal moments that are too large, or that the real one lacks, and can choose the wrong order."], "caution": "The crystal's structure or ground state is in some doubt; see the notes after the results.", "values": {"plasma_frequency_eV": 0.95, "rms_fermi_velocity_1e5_m_per_s": 1.27, "resistivity_times_mean_free_path_1e-16_ohm_m2": 81.9, "lowest_plasma_frequency_eV": 0.92, "highest_plasma_frequency_eV": 0.96, "resistivity_times_mean_free_path_along_best_axis_1e-16_ohm_m2": 74.5, "resistivity_times_mean_free_path_along_worst_axis_1e-16_ohm_m2": 103, "spin_polarisation_of_current_percent": -69}, "structure": {"cell": {"a": 7.043, "c": 16.964}, "sites": [["Ba", "6c", 0, 0, 0.3524], ["Mn", "3a", 0, 0, 0], ["Ir", "9d", 0.5, 0, 0.5], ["O", "18h", 0.1281, 0.8719, 0.9414], ["O", "18h", 0.1334, 0.8666, 0.2014]], "relaxed_in": "r²SCAN", "starting_structure": "a calculated one from the Alexandria database"}, "ground_state": {"method": "r²SCAN", "program": "dft", "energy_above_hull_meV_per_atom": 53, "magnetic_order": "ferrimagnetic"}, "notes_on_the_results": {"notes": ["The plasma frequency is 0.96 eV in the ab plane and 0.92 along c, with a root mean square of 0.95.", "The resistivity times λ is 74.5 × 10⁻¹⁶ Ω m² in the ab plane and 103 along c, with a harmonic mean of 81.9.", "The mean plasma frequency is 0.37 eV for the majority spin and 0.87 eV for the minority spin, which add in squares. In these sums the two spins have 0.01 and 0.27 states per eV and atom, with root-mean-square velocities of 2.22 and 1.20 × 10⁵ m/s. With one relaxation time, the current's spin polarisation is 69%, in favour of the minority spin.", "The remaining notes are on the crystal's structure and ground state.", "The Mn ions lie on a symmetry axis and, by a rough count from the net moment, may have their d level partly filled. Uniform strains that split it led to no clearly lower state, but no run started from a Jahn–Teller distortion that alternates from ion to ion. So r²SCAN could have missed a gap that needs such a distortion, or an order of the orbitals or charges.", "Spin–orbit coupling takes the ground state's density of states at the Fermi level from 0.29 to 0.37 per eV per atom."]}, "run_times": {"this_property": ["r²SCAN single point with band energies, 21 runs (18 atoms, 8×8×8 k-mesh, spin-polarised): from 29 s (bands at 111 k-points) to 2.7 min (bands at 572 k-points) on 16 vCPUs (AMD EPYC), summing to 22 min.", "BoltzTraP2, band interpolation and Boltzmann transport, 5 runs (18 atoms, 11 bands): from 4 s (44 irreducible k-points) to 19 s (1,652 irreducible k-points) on 4 vCPUs (AMD EPYC), summing to 38 s.", "BoltzTraP2, band interpolation and Boltzmann transport (18 atoms, 11 bands, 4,579 irreducible k-points): 86 s on 32 vCPUs (Intel Xeon).", "Together these used 6.6 vCPU-hours."]}}